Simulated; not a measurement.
{"formula": "Cs2Y2NpS6", "space_group": "C2/m", "property": "Mössbauer parameters", "of": {"nucleus": "237Np"}, "method": {"name": "r²SCAN+rVV10", "program": "dft", "known_error": "In our tests its isomer shifts missed 6 measured ones by 6 mm/s on average, of a range of 92."}, "notes": ["The parameters are for atoms at rest. They are calculated with harder PAW data than usual. Velocities are for the γ ray of 59.54 keV. The coupling is eQVzz, for the ground level's tabulated quadrupole moment Q of +3886 mb (Stone, IAEA, INDC(NDS)-0833, 2021).", "The isomer shift is against NpAl₂, from the density at the nucleus by a straight line that is fitted to the measured shifts of 6 sites. So few sites, of which only one is in a metal, make the known error itself unsure. The one of Np(VI) was missed by 16 mm/s when it was left out of the fit. We haven't compared this nucleus's calculated couplings with measured ones.", "Spin–orbit coupling is left out, which can move the gradients at and beside Np. In our tests it moved some heavy elements' by next to nothing, and Bi's in Bi₂Se₃ by over half.", "The gradients are those of the magnetic state, whose order, uneven filling of the orbitals or slight distortion can give a site a gradient or an asymmetry that the structure's symmetry forbids.", "The remaining notes are on the crystal's structure and ground state.", "A partly filled 5f shell has several states in r²SCAN, and a calculation can end in one that is up to 0.1 eV per atom above the lowest, with another gap and another ranking of the magnetic orders.", "The ground state's moments on neptunium are the spins alone, without the orbital moments that spin–orbit coupling brings. The real moments on neptunium, and their order, may be quite different, or they may vanish.", "r²SCAN puts the filled 5f levels of neptunium too high and the empty ones too low, so the real gap may be much wider than r²SCAN's.", "With spin–orbit coupling a gap in r²SCAN+rVV10 is usually too narrow, so it needn't be nearer the real one than the gap without.", "r²SCAN+rVV10 can choose the wrong magnetic order, or give one to a crystal that really has none."], "caution": "The crystal's structure or ground state is in some doubt; see the notes after the results.", "values": {"sites": {"Np": {"isomer_shift_mm_per_s": -4, "quadrupole_coupling_mm_per_s": null}}}, "structure": {"cell": {"a": 6.95, "b": 12.032, "c": 8.5, "beta": 106.15}, "sites": [["Cs", "4g", 0, 0.1685, 0], ["Y", "4h", 0, 0.3336, 0.5], ["Np", "2c", 0, 0, 0.5], ["S", "4i", 0.2671, 0, 0.3215], ["S", "8j", 0.2246, 0.1645, 0.6787]], "relaxed_in": "r²SCAN+rVV10", "starting_structure": "a calculated one from the Alexandria database"}, "ground_state": {"method": "r²SCAN+rVV10", "program": "dft", "energy_above_hull_meV_per_atom": 0, "magnetic_order": "antiferromagnetic", "kind_of_order_is_decided_in_this_method": false}, "notes_on_the_results": {"notes": ["At Np the calculation gives a quadrupole coupling eQVzz of +28.56 mm/s, from Vzz = +14.6 at 56° to its shortest bond (to S) and η = 0.08, with Vzz in 10²¹ V/m².", "No quadrupole coupling is given as a value, since the f shell may be partly filled, and this calculation can't be relied on for which of its orbitals are filled.", "No hyperfine field is given, since at Np it usually comes mostly from the 5f electrons' orbital moment, which needs spin–orbit coupling.", "The remaining notes are on the crystal's structure and ground state.", "The magnetic order is undecided, since the orders that were compared may have ended in different structures or states."]}, "run_times": {"this_property": ["r²SCAN+rVV10 single point with electric field gradients (22 atoms, 72 k-points, spin-polarised, 800 eV cutoff): 12 min on 16 vCPUs (Intel Xeon)."]}}